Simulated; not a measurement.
{"formula": "TiO2", "space_group": "I4_1/amd", "property": "the optical frequencies, with the atoms that move in each", "method": {"name": "lattice dynamics at Γ, starting from the crystal as relaxed in HSE06", "program": "our DFT code", "run_in": "HSE06", "as_run": ["Our DFT code calculated the vibrations at Γ by perturbation theory in HSE06, for the relaxed crystal."], "in_general": "The harmonic frequencies at the zone centre of the primitive cell are calculated in the ground state's own method and magnetic order, for a metal or an insulator. They leave out the longitudinal shift, anharmonicity and the rest of the zone, so they can't show that a crystal is stable. Against 15 or more crystals' measurements, r²SCAN's and HSE06's highest frequency was typically 2 or 3% off, more if soft. Our DFT code gives the force constants, or VASP the forces on displaced atoms, from which our own scripts take them. The scripts impose the crystal's symmetry and the acoustic sum rule, and find the modes."}, "notes": ["Our DFT code calculated the vibrations at Γ by perturbation theory in HSE06, for the relaxed crystal."], "values": {"lowest_optical_vibration_at_Γ_in_cm⁻¹": 137, "highest_vibration_at_Γ_without_the_longitudinal_shift_in_cm⁻¹": 639}, "structure": {"origin_choice": 2, "cell": {"a": 3.761, "c": 9.588}, "sites": [["Ti", "4a", 0, 0.75, 0.125], ["O", "8e", 0, 0.25, 0.0812]], "relaxed_in": "HSE06", "starting_structure": "a measured one from the Crystallography Open Database"}, "notes_on_the_results": {"notes": ["Optical vibrations at Γ in cm⁻¹, each with the element that has the largest share of its kinetic energy: 137 (×2, 100% Ti), 190 (×2, 100% O), 248 (×2, 61% O), 350 (60% O), 394 (96% Ti), 424 (×2, 99% O), 516 (96% O), 532 (100% O), 565 (100% O), 639 (×2, 100% O). In a polar crystal these are the transverse frequencies.", "Each element's frequency in cm⁻¹, if one of its atoms moved in every primitive cell, all in step, with the other atoms held, as a root mean square over sites and directions: Ti 223 and O 434. That leaves out the forces between an atom and its own copies, the nearest 3.8 Å away, so an atom that moved alone could be far faster. The root mean square of all the frequencies at Γ, with the three acoustic ones as zero, is 377 cm⁻¹."]}, "run_times": {"this_calculation": ["Our DFT code, HSE06 DFPT Γ-point phonons with their ground state (6 atoms, 243 k-points): 2.6 min on 16 vCPUs (Intel Xeon)."]}}